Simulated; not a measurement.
{"formula": "Ti3SeBr4Cl3", "space_group": "P3", "property": "electric field gradients and quadrupole couplings", "method": {"name": "r²SCAN+U+rVV10 (U = 1.4 eV on Ti)", "program": "dft", "known_error": "In our tests on 74 crystals, none a known magnet or with a U, 83 quadrupole couplings lay typically 10% from the measured ones, but small ones can be far off, and in four salts with nearly degenerate d orbitals Fe's Mössbauer splittings were mostly 1.6 to 3 times too large."}, "notes": ["The gradients are for atoms at rest. Vzz is the tensor's principal value of largest size. A coupling is the size of eQVzz/h, for the isotope's tabulated quadrupole moment Q (Stone, IAEA, INDC(NDS)-0833, 2021). A site's number counts its element's sites in the structure's order.", "The gradients are those of the magnetic state, whose order, uneven filling of the orbitals or slight distortion can give a site a gradient or an asymmetry that the structure's symmetry forbids. Where it makes a site's atoms differ, the largest is given. An NQR line leaves out the hyperfine field of that order, which would split it.", "The remaining notes are on the crystal's structure and ground state.", "In our tests on five chlorides and bromides, the gap in r²SCAN with a U was up to 1.5 eV too narrow.", "r²SCAN+U+rVV10 can choose the wrong magnetic order, or give one to a crystal that really has none.", "A U can give moments to a compound with one d electron that really has none, as it does the metal SrVO₃, and VO₂, whose ions really pair.", "With a U, an order of the d orbitals can distort a crystal far more than it really does."], "caution": "The crystal's structure or ground state is in some doubt; see the notes after the results.", "values": {"sites": {"Ti": {"Vzz_1e21_V_per_m2": 6.92, "asymmetry": 0.35, "isotope": "49Ti", "quadrupole_coupling_size_MHz": 41.3, "highest_NQR_line_MHz": 8.75}, "Se": {"Vzz_1e21_V_per_m2": -1.09, "asymmetry": 0.0}, "Br1": {"Vzz_1e21_V_per_m2": -0.007, "asymmetry": 0.74, "isotope": "79Br", "quadrupole_coupling_size_MHz": 0.052, "highest_NQR_line_MHz": 0.028}, "Br2": {"Vzz_1e21_V_per_m2": -17.3, "asymmetry": 0.06, "isotope": "79Br", "quadrupole_coupling_size_MHz": 129, "highest_NQR_line_MHz": 64.8}, "Cl": {"Vzz_1e21_V_per_m2": -7.78, "asymmetry": 0.64, "Vzz_axis": "at 89° to its shortest bond (to Ti)", "isotope": "35Cl", "quadrupole_coupling_size_MHz": 15.4, "highest_NQR_line_MHz": 8.19}}}, "structure": {"cell": {"a": 7.323, "c": 6.097}, "sites": [["Ti", "3d", 0.1589, 0.3234, 0], ["Se", "1a", 0, 0, 0.7526], ["Br", "1b", "1/3", "2/3", 0.2661], ["Br", "3d", 0.3312, 0.1736, 0.2516], ["Cl", "3d", 0.0188, 0.5064, 0.7896]], "relaxed_in": "r²SCAN+U+rVV10 (U = 1.4 eV on Ti)", "starting_structure": "a calculated one, made by putting other elements into a structure from the Materials Project or the Crystallography Open Database and relaxing it with the learned potential PET-OMat"}, "ground_state": {"method": "r²SCAN+U+rVV10", "program": "dft", "energy_above_hull_meV_per_atom": 14, "magnetic_order": "ferromagnetic", "kind_of_order_is_decided_in_this_method": false}, "notes_on_the_results": {"notes": ["By Löwdin's projections, Cl's p orbital along the axis of Vzz holds 1.90 electrons, and the two across it 1.78 each on average. These counts move charge from anions to cations, so they compare only between sites with like neighbours, and to about 0.03 electron. In our tests an imbalance of under 0.2 electron followed the gradient poorly.", "The remaining notes are on the crystal's structure and ground state.", "The crystal's relaxation began in space group P3m1 with 11 atoms in the primitive cell, and didn't keep that symmetry.", "The magnetic order is undecided, since an order that lay near or below parallel spins in rougher runs has no final run on this structure.", "The electrons with a U may settle in several states, and this is the lowest that a search found in this cell."]}, "run_times": {"this_property": ["r²SCAN+U+rVV10 single point with electric field gradients (22 atoms, 108 k-points, spin-polarised): 5.8 min on 16 vCPUs (Intel Xeon).", "r²SCAN+U+rVV10 single point (22 atoms, 108 k-points, spin-polarised): 6.0 min on 16 vCPUs (Intel Xeon).", "Together these used 3.1 vCPU-hours."]}}